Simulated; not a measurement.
{"formula": "AgZnMn4Se8", "space_group": "F-43m", "property": "magnetic moments under pressure", "method": {"name": "r²SCAN, from cells of slightly less and more volume with the shape and atoms relaxed, at 0 K", "program": "dft", "known_error": "In our tests of r²SCAN on three strongly magnetic metals, the net moment's fall with pressure was within 12% of the measured one in two of them, but three times too small in YFe₂, and in 29 crystals whose d ln m/d ln V was 1 or more, another meta-GGA found no magnetic order in half, and typically differed by a factor of two in the rest."}, "notes": ["The remaining notes are on the crystal's structure and ground state.", "Without a U, r²SCAN can turn an insulating sulfide or selenide with moments into a metal, as r²SCAN did GaV₄S₈ in our tests, though most such metals had no gap in HSE06 either.", "r²SCAN can give a metal moments that are too large, or that the real one lacks, and can choose the wrong order."], "caution": "The crystal's structure or ground state is in some doubt; see the notes after the results.", "values": {"log_moment_slope_with_log_volume": 0.58, "hydrostatic_bulk_modulus_GPa": 67.1}, "structure": {"cell": {"a": 10.707}, "sites": [["Ag", "4a", 0, 0, 0], ["Zn", "4c", 0.25, 0.25, 0.25], ["Mn", "16e", 0.6258, 0.6258, 0.6258], ["Se", "16e", 0.3833, 0.3833, 0.3833], ["Se", "16e", 0.8628, 0.8628, 0.8628]], "relaxed_in": "r²SCAN", "starting_structure": "a calculated one, made by putting other elements into a structure from the Materials Project or the Crystallography Open Database and relaxing it with the learned potential PET-OMat"}, "ground_state": {"method": "r²SCAN", "program": "dft", "energy_above_hull_meV_per_atom": 16, "magnetic_order": "ferromagnetic"}, "notes_on_the_results": {"notes": ["With 2% less and more volume (steps of 0.02 in ln V), and the shape and atoms relaxed, in the same magnetic order, the pressure changes by +1.40 and −1.28 GPa, which is a bulk modulus of 67.1 GPa.", "The integral of the spin density's size, which is 1.30 μB per atom, changes by −1.17% when squeezed and by +1.16% when stretched, so d ln m/d ln V is 0.58. The net moment doesn't change.", "The remaining notes are on the crystal's structure and ground state.", "The Mn ions lie on a symmetry axis and, by a rough count from the net moment, may have their d level partly filled, and no run started from a Jahn–Teller distortion that alternates from ion to ion. So r²SCAN could have missed a gap that needs such a distortion, or an order of the orbitals or charges."]}, "run_times": {"this_property": ["r²SCAN relaxation in a fixed cell, 3 runs (14 atoms, 7×7×7 k-mesh, spin-polarised, 3 steps): 32 to 37 s each on 16 vCPUs (AMD EPYC), summing to 1.7 min."]}}